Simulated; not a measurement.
{"formula": "AgMgF6", "space_group": "P-1", "property": "Bader charges", "method": {"name": "r²SCAN, with Bader's analysis of the density", "program": "our DFT code", "known_error": "In our tests on over 100 crystals, our DFT code's and VASP's mean charges of an element differed by 0.01 e in the median, and by about 0.3 e at most, in perchlorates, where our DFT code's match a calculation with all the electrons."}, "notes": ["Sites are numbered by element in the order of the structure's list, and are given only where an element's atoms differ by 0.05 e or more.", "A Bader charge is not an oxidation state: in a salt it's usually smaller, and in an alloy it also counts how the atoms share the space.", "Our own script averages the atoms' charges, and gives any maximum of the density on a bond between two like atoms of a non-metal or metalloid to those atoms.", "The remaining notes are on the crystal's structure and ground state.", "r²SCAN can choose the wrong magnetic order, or give one to a crystal that really has none."], "caution": "The crystal's structure or ground state is in some doubt; see the notes after the results.", "structure": {"cell": {"a": 4.933, "b": 4.966, "c": 5.364, "alpha": 64.53, "beta": 62.91, "gamma": 61.71}, "sites": [["Ag", "1a", 0, 0, 0], ["Mg", "1h", 0.5, 0.5, 0.5], ["F", "2i", 0.0934, 0.7613, 0.7493], ["F", "2i", 0.2545, 0.5936, 0.2582], ["F", "2i", 0.3886, 0.1028, 0.7552]], "relaxed_in": "r²SCAN", "starting_structure": "a calculated one from the Alexandria database"}, "values": {"mean_charges_e": {"Ag": 1.84, "Mg": 1.8, "F": -0.61}, "charges_of_unlike_sites_e": {"F1": -0.58, "F2": -0.65, "F3": -0.59}, "mean_basin_volumes_Å3": {"Ag": 10.9, "Mg": 4.6, "F": 13.9}}, "ground_state": {"method": "r²SCAN", "program": "our DFT code", "energy_above_hull_meV_per_atom": 32, "magnetic_order": "antiferromagnetic", "kind_of_order_is_decided_in_this_method": false}, "notes_on_the_results": {"notes": ["The remaining notes are on the crystal's structure and ground state.", "The magnetic order is undecided, since the lowest states are too close to rank with confidence.", "The gap depends on the order: in r²SCAN and on the same k-points, another state, with a net moment of 1.0 μB per formula unit, has a gap that is 0.05 eV narrower.", "Without a U, the gap in r²SCAN of a compound with moments on an open d shell can be several times too narrow."]}, "run_times": {"this_property": ["Our DFT code, r²SCAN single point with Bader charges (16 atoms, 224 k-points, spin-polarised): 35 s on 16 vCPUs (AMD EPYC)."]}}